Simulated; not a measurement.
{"material": "amorphous Al₀.₇Si₀.₃O₁N₀.₄₃ on GaN", "family": "amorphous insulators on GaN and silicon carbide", "design": {"channel": "GaN", "host": "Al", "guest": "Si", "share": 0.3, "nitrogen": 0.3}, "what": "one periodic stack of amorphous Al₀.₇Si₀.₃O₁N₀.₄₃ and GaN(0001), with two interfaces", "formula": "Al37Ga120H18N145O59Si16", "method": "Quenched from the melt with the learned potential PET-MAD, and partly relaxed in r²SCAN with the channel's inner planes held. The barriers use this stack's line-up, HSE06 edges for the channel, and dielectric-dependent PBE0 edges for the vibrating glass. The channel is two mirrored halves, whose backs are capped with hydrogen and face each other across a gap.", "check_against_measurements": {"summary": "Barriers for holes were compared with 18 photoemission values from three groups, mostly of simple oxides on GaN. A change of insulator within one group's values was 0.63 eV off, against 1.03 eV for predicting no change, but among the metal oxides alone it was hardly better than predicting no change. Barriers for electrons failed the same check (1.6 eV off, no better than no change), and oxynitrides, the interface's own dipole and the other properties are unchecked.", "properties": {"barrier for holes": {"bar": "missed, with an error in a change of 0.63 eV, where 0.5 was allowed and predicting no change gives 1.03", "least_change_taken_as_resolved": "0.65 eV"}}, "failed": {"barrier for electrons": "an error in a change of 1.63 eV, against a bar of 0.50 and 1.60 for predicting no change"}}, "known_limit": "Against 12 measured cases on GaN and SiC, ten of this method's conduction edges were within about 0.8 eV, as often high as low. MgO's was about 3 eV too low, and that of an oxide of Al and Ti 1.5 eV too high. So a change in the barrier for electrons between insulators was no better than predicting none.", "caveats": ["By our own rule, a cell is partly crystallised if its cations' strongest Bragg peak is over half a perfect crystal's. Glassy ones have 0.15 to 0.4 of it, and some lie between.", "The hybrid's gaps of these glasses can miss those of real films by about 2 eV either way. Silica's is 9.9 eV against a measured 8.9 (Afanas'ev and Stesmans, 2000), and MgO's barriers on GaN are 2.3 eV for holes and 0.1 for electrons, against a measured 1.2 and 2.8 (Supardan and colleagues, 2019)."], "against_photoemission": "This very pair wasn't compared. In the check's Al₂O₃ on GaN, the insulator's conduction edge over the channel's valence edge is 0.13 eV above the median of 3 series of measurements (whose values span 0.8 eV), and the barrier for holes is within 0.1 eV of the median of 2 series of measurements (whose values span 0.8 eV). Nitrogen moves the valence edge, and this design may miss by another amount.", "quench_ps": 13.8, "partly_crystallised": false, "strongest_bragg_peak_of_the_cations": 0.28, "barriers_ev": {"electrons": 2.506, "holes": 0.448}, "r2scan_gap_at_one_k_point_ev": 1.197, "largest_force_left_ev_angstrom": 0.1, "structure_from_learned_potential": {"lattice_angstrom": [[9.567, 5.524, 0.0], [-9.567, 5.524, 0.0], [0.0, 0.0, 45.689]], "sites_fractional": [["Ga", 0.005, 0.4981, 0.6141], ["Ga", 0.1643, 0.8291, 0.6167], ["Ga", 0.0073, 0.9962, 0.6151], ["Ga", 0.1805, 0.3352, 0.6146], ["Ga", 0.3322, 0.6636, 0.6131], ["Ga", 0.3382, 0.1633, 0.6136], ["Ga", 0.5071, 0.5024, 0.6153], ["Ga", 0.6751, 0.8402, 0.6111], ["Ga", 0.4999, 0.9957, 0.6154], ["Ga", 0.6773, 0.34, 0.6152], ["Ga", 0.8399, 0.6712, 0.6099], ["Ga", 0.844, 0.1666, 0.6143], ["N", 0.1673, 0.6657, 0.6002], ["N", 0.335, 0.9959, 0.601], ["N", 0.174, 0.1662, 0.6001], ["N", 0.3421, 0.5023, 0.5997], ["N", 0.5022, 0.8332, 0.6005], ["N", 0.5061, 0.3331, 0.6016], ["N", 0.6678, 0.6677, 0.5988], ["N", 0.8433, 0.0035, 0.5988], ["N", 0.6712, 0.1666, 0.6033], ["N", 0.84, 0.5006, 0.5996], ["N", 0.008, 0.8357, 0.5981], ["N", 0.0094, 0.334, 0.6003], ["Ga", 0.1662, 0.667, 0.5575], ["Ga", 0.3326, 0.9986, 0.5578], ["Ga", 0.167, 0.1663, 0.5575], ["Ga", 0.3343, 0.5, 0.5572], ["Ga", 0.4999, 0.8333, 0.5572], ["Ga", 0.5006, 0.3336, 0.5578], ["Ga", 0.6659, 0.6663, 0.5566], ["Ga", 0.8355, 0.0008, 0.5567], ["Ga", 0.6672, 0.1664, 0.5582], ["Ga", 0.8345, 0.4997, 0.5568], ["Ga", 0.0021, 0.8348, 0.5565], ["Ga", 0.0017, 0.3336, 0.5575], ["N", 0.0, 0.5, 0.5432], ["N", 0.1667, 0.8333, 0.5432], ["N", 0.0, 0.0, 0.5432], ["N", 0.1667, 0.3333, 0.5432], ["N", 0.3333, 0.6667, 0.5432], ["N", 0.3333, 0.1667, 0.5432], ["N", 0.5, 0.5, 0.5432], ["N", 0.6667, 0.8333, 0.5432], ["N", 0.5, 0.0, 0.5432], ["N", 0.6667, 0.3333, 0.5432], ["N", 0.8333, 0.6667, 0.5432], ["N", 0.8333, 0.1667, 0.5432], ["Ga", 0.0, 0.5, 0.5004], ["Ga", 0.1667, 0.8333, 0.5004], ["Ga", 0.0, 0.0, 0.5004], ["Ga", 0.1667, 0.3333, 0.5004], ["Ga", 0.3333, 0.6667, 0.5004], ["Ga", 0.3333, 0.1667, 0.5004], ["Ga", 0.5, 0.5, 0.5004], ["Ga", 0.6667, 0.8333, 0.5004], ["Ga", 0.5, 0.0, 0.5004], ["Ga", 0.6667, 0.3333, 0.5004], ["Ga", 0.8333, 0.6667, 0.5004], ["Ga", 0.8333, 0.1667, 0.5004], ["N", 0.1667, 0.6667, 0.4864], ["N", 0.3333, 1.0, 0.4864], ["N", 0.1667, 0.1667, 0.4864], ["N", 0.3333, 0.5, 0.4864], ["N", 0.5, 0.8333, 0.4864], ["N", 0.5, 0.3333, 0.4864], ["N", 0.6667, 0.6667, 0.4864], ["N", 0.8333, 1.0, 0.4864], ["N", 0.6667, 0.1667, 0.4864], ["N", 0.8333, 0.5, 0.4864], ["N", 0.0, 0.8333, 0.4864], ["N", 1.0, 0.3333, 0.4864], ["Ga", 0.1667, 0.6667, 0.4436], ["Ga", 0.3333, 1.0, 0.4436], ["Ga", 0.1667, 0.1667, 0.4436], ["Ga", 0.3333, 0.5, 0.4436], ["Ga", 0.5, 0.8333, 0.4436], ["Ga", 0.5, 0.3333, 0.4436], ["Ga", 0.6667, 0.6667, 0.4436], ["Ga", 0.8333, 1.0, 0.4436], ["Ga", 0.6667, 0.1667, 0.4436], ["Ga", 0.8333, 0.5, 0.4436], ["Ga", 0.0, 0.8333, 0.4436], ["Ga", 1.0, 0.3333, 0.4436], ["N", 0.0, 0.5, 0.4296], ["N", 0.1667, 0.8333, 0.4296], ["N", 0.0, 0.0, 0.4296], ["N", 0.1667, 0.3333, 0.4296], ["N", 0.3333, 0.6667, 0.4296], ["N", 0.3333, 0.1667, 0.4296], ["N", 0.5, 0.5, 0.4296], ["N", 0.6667, 0.8333, 0.4296], ["N", 0.5, 0.0, 0.4296], ["N", 0.6667, 0.3333, 0.4296], ["N", 0.8333, 0.6667, 0.4296], ["N", 0.8333, 0.1667, 0.4296], ["Ga", 0.0, 0.5, 0.3867], ["Ga", 0.1667, 0.8333, 0.3867], ["Ga", 0.0, 0.0, 0.3867], ["Ga", 0.1667, 0.3333, 0.3867], ["Ga", 0.3333, 0.6667, 0.3867], ["Ga", 0.3333, 0.1667, 0.3867], ["Ga", 0.5, 0.5, 0.3867], ["Ga", 0.6667, 0.8333, 0.3867], ["Ga", 0.5, 0.0, 0.3867], ["Ga", 0.6667, 0.3333, 0.3867], ["Ga", 0.8333, 0.6667, 0.3867], ["Ga", 0.8333, 0.1667, 0.3867], ["N", 0.1667, 0.6667, 0.3727], ["N", 0.3333, 1.0, 0.3727], ["N", 0.1667, 0.1667, 0.3727], ["N", 0.3333, 0.5, 0.3727], ["N", 0.5, 0.8333, 0.3727], ["N", 0.5, 0.3333, 0.3727], ["N", 0.6667, 0.6667, 0.3727], ["N", 0.8333, 1.0, 0.3727], ["N", 0.6667, 0.1667, 0.3727], ["N", 0.8333, 0.5, 0.3727], ["N", 0.0, 0.8333, 0.3727], ["N", 1.0, 0.3333, 0.3727], ["H", 0.3333, 1.0, 0.3504], ["H", 0.1667, 0.1667, 0.3504], ["H", 0.3333, 0.5, 0.3504], ["H", 0.5, 0.8333, 0.3504], ["H", 0.6667, 0.6667, 0.3504], ["H", 0.6667, 0.1667, 0.3504], ["H", 0.8333, 0.5, 0.3504], ["H", 0.0, 0.8333, 0.3504], ["H", 1.0, 0.3333, 0.3504], ["Ga", 0.0012, 0.4976, 0.0021], ["Ga", 0.1693, 0.8374, 0.0024], ["Ga", 0.0008, 0.9965, 0.001], ["Ga", 0.1759, 0.3344, 0.9988], ["Ga", 0.3286, 0.6666, 0.9998], ["Ga", 0.336, 0.1665, 0.0019], ["Ga", 0.5059, 0.5102, 0.9962], ["Ga", 0.6705, 0.8334, 0.9968], ["Ga", 0.4999, 0.9971, 0.0003], ["Ga", 0.6669, 0.3329, 0.0011], ["Ga", 0.8356, 0.6677, 0.0026], ["Ga", 0.8387, 0.1682, 0.0016], ["N", 0.165, 0.6678, 0.014], ["N", 0.3365, 0.999, 0.0159], ["N", 0.1661, 0.1657, 0.0146], ["N", 0.3371, 0.5034, 0.0128], ["N", 0.5013, 0.8305, 0.0128], ["N", 0.5028, 0.3406, 0.0127], ["N", 0.6686, 0.6689, 0.014], ["N", 0.8342, 0.9975, 0.0137], ["N", 0.6657, 0.165, 0.0143], ["N", 0.835, 0.4993, 0.0146], ["N", 0.003, 0.8336, 0.0154], ["N", 0.0097, 0.3358, 0.0145], ["Ga", 0.167, 0.6669, 0.0573], ["Ga", 0.3343, 0.0001, 0.0578], ["Ga", 0.1662, 0.1668, 0.057], ["Ga", 0.3341, 0.5, 0.056], ["Ga", 0.5009, 0.8331, 0.0561], ["Ga", 0.5006, 0.3355, 0.0563], ["Ga", 0.6657, 0.6669, 0.0565], ["Ga", 0.8328, 0.9987, 0.0566], ["Ga", 0.666, 0.1661, 0.057], ["Ga", 0.8334, 0.4999, 0.0574], ["Ga", 0.0006, 0.8339, 0.0578], ["Ga", 0.002, 0.3333, 0.0571], ["N", 0.0, 0.5, 0.0709], ["N", 0.1667, 0.8333, 0.0709], ["N", 0.0, 0.0, 0.0709], ["N", 0.1667, 0.3333, 0.0709], ["N", 0.3333, 0.6667, 0.0709], ["N", 0.3333, 0.1667, 0.0709], ["N", 0.5, 0.5, 0.0709], ["N", 0.6667, 0.8333, 0.0709], ["N", 0.5, 0.0, 0.0709], ["N", 0.6667, 0.3333, 0.0709], ["N", 0.8333, 0.6667, 0.0709], ["N", 0.8333, 0.1667, 0.0709], ["Ga", 0.0, 0.5, 0.1137], ["Ga", 0.1667, 0.8333, 0.1137], ["Ga", 0.0, 0.0, 0.1137], ["Ga", 0.1667, 0.3333, 0.1137], ["Ga", 0.3333, 0.6667, 0.1137], ["Ga", 0.3333, 0.1667, 0.1137], ["Ga", 0.5, 0.5, 0.1137], ["Ga", 0.6667, 0.8333, 0.1137], ["Ga", 0.5, 0.0, 0.1137], ["Ga", 0.6667, 0.3333, 0.1137], ["Ga", 0.8333, 0.6667, 0.1137], ["Ga", 0.8333, 0.1667, 0.1137], ["N", 0.1667, 0.6667, 0.1277], ["N", 0.3333, 1.0, 0.1277], ["N", 0.1667, 0.1667, 0.1277], ["N", 0.3333, 0.5, 0.1277], ["N", 0.5, 0.8333, 0.1277], ["N", 0.5, 0.3333, 0.1277], ["N", 0.6667, 0.6667, 0.1277], ["N", 0.8333, 1.0, 0.1277], ["N", 0.6667, 0.1667, 0.1277], ["N", 0.8333, 0.5, 0.1277], ["N", 0.0, 0.8333, 0.1277], ["N", 1.0, 0.3333, 0.1277], ["Ga", 0.1667, 0.6667, 0.1705], ["Ga", 0.3333, 1.0, 0.1705], ["Ga", 0.1667, 0.1667, 0.1705], ["Ga", 0.3333, 0.5, 0.1705], ["Ga", 0.5, 0.8333, 0.1705], ["Ga", 0.5, 0.3333, 0.1705], ["Ga", 0.6667, 0.6667, 0.1705], ["Ga", 0.8333, 1.0, 0.1705], ["Ga", 0.6667, 0.1667, 0.1705], ["Ga", 0.8333, 0.5, 0.1705], ["Ga", 0.0, 0.8333, 0.1705], ["Ga", 1.0, 0.3333, 0.1705], ["N", 0.0, 0.5, 0.1845], ["N", 0.1667, 0.8333, 0.1845], ["N", 0.0, 0.0, 0.1845], ["N", 0.1667, 0.3333, 0.1845], ["N", 0.3333, 0.6667, 0.1845], ["N", 0.3333, 0.1667, 0.1845], ["N", 0.5, 0.5, 0.1845], ["N", 0.6667, 0.8333, 0.1845], ["N", 0.5, 0.0, 0.1845], ["N", 0.6667, 0.3333, 0.1845], ["N", 0.8333, 0.6667, 0.1845], ["N", 0.8333, 0.1667, 0.1845], ["Ga", 0.0, 0.5, 0.2274], ["Ga", 0.1667, 0.8333, 0.2274], ["Ga", 0.0, 0.0, 0.2274], ["Ga", 0.1667, 0.3333, 0.2274], ["Ga", 0.3333, 0.6667, 0.2274], ["Ga", 0.3333, 0.1667, 0.2274], ["Ga", 0.5, 0.5, 0.2274], ["Ga", 0.6667, 0.8333, 0.2274], ["Ga", 0.5, 0.0, 0.2274], ["Ga", 0.6667, 0.3333, 0.2274], ["Ga", 0.8333, 0.6667, 0.2274], ["Ga", 0.8333, 0.1667, 0.2274], ["N", 0.1667, 0.6667, 0.2414], ["N", 0.3333, 1.0, 0.2414], ["N", 0.1667, 0.1667, 0.2414], ["N", 0.3333, 0.5, 0.2414], ["N", 0.5, 0.8333, 0.2414], ["N", 0.5, 0.3333, 0.2414], ["N", 0.6667, 0.6667, 0.2414], ["N", 0.8333, 1.0, 0.2414], ["N", 0.6667, 0.1667, 0.2414], ["N", 0.8333, 0.5, 0.2414], ["N", 0.0, 0.8333, 0.2414], ["N", 1.0, 0.3333, 0.2414], ["H", 0.3333, 1.0, 0.2637], ["H", 0.1667, 0.1667, 0.2637], ["H", 0.3333, 0.5, 0.2637], ["H", 0.5, 0.8333, 0.2637], ["H", 0.6667, 0.6667, 0.2637], ["H", 0.6667, 0.1667, 0.2637], ["H", 0.8333, 0.5, 0.2637], ["H", 0.0, 0.8333, 0.2637], ["H", 1.0, 0.3333, 0.2637], ["Al", 0.9952, 0.8161, 0.9404], ["Al", 0.5525, 0.3753, 0.6758], ["O", 0.4499, 0.7673, 0.9098], ["O", 0.784, 0.7717, 0.6961], ["O", 0.849, 0.6627, 0.7549], ["Si", 0.346, 0.1601, 0.8975], ["Al", 0.9113, 0.3408, 0.8812], ["Al", 0.1272, 0.6228, 0.9364], ["O", 0.4433, 0.9039, 0.7674], ["Al", 0.3892, 0.8005, 0.6776], ["Al", 0.5835, 0.2054, 0.7845], ["N", 0.8107, 0.3383, 0.9132], ["Al", 0.002, 0.0271, 0.8207], ["Al", 0.9882, 0.7977, 0.6745], ["N", 0.6993, 0.3757, 0.7678], ["O", 0.3754, 0.1948, 0.8626], ["N", 0.5179, 0.5502, 0.9537], ["O", 0.8701, 0.1978, 0.7515], ["O", 0.8184, 0.353, 0.7123], ["Si", 0.3284, 0.1267, 0.8292], ["N", 0.359, 0.9203, 0.7099], ["O", 0.3667, 0.4413, 0.7104], ["Al", 0.6652, 0.3748, 0.9224], ["Al", 0.1898, 0.315, 0.7239], ["Al", 0.3641, 0.5248, 0.6734], ["O", 0.3382, 0.157, 0.6571], ["O", 0.6634, 0.8631, 0.7835], ["N", 0.5241, 0.5172, 0.6581], ["Al", 0.4736, 0.6983, 0.9437], ["N", 0.6182, 0.0763, 0.8103], ["Si", 0.2386, 0.4956, 0.8862], ["Al", 0.0484, 0.1524, 0.888], ["N", 0.6826, 0.8353, 0.8758], ["Si", 0.8408, 0.8396, 0.8784], ["Si", 0.2982, 0.6514, 0.8252], ["N", 0.0201, 0.9956, 0.6565], ["O", 0.8879, 0.083, 0.9077], ["O", 0.8501, 0.6989, 0.9628], ["O", 0.09, 0.3352, 0.8781], ["Al", 0.3821, 0.3923, 0.9336], ["O", 0.2217, 0.3161, 0.9588], ["Al", 0.863, 0.9989, 0.67], ["N", 0.5213, 0.9401, 0.8697], ["O", 0.193, 0.024, 0.7533], ["N", 0.9079, 0.5858, 0.8073], ["N", 0.2005, 0.3389, 0.6564], ["Al", 0.7247, 0.0231, 0.8836], ["Al", 0.6864, 0.699, 0.6647], ["O", 0.3462, 0.4722, 0.9053], ["O", 0.3415, 0.9866, 0.8351], ["Si", 0.4927, 0.472, 0.7356], ["O", 0.7057, 0.344, 0.9606], ["Al", 0.6459, 0.3059, 0.729], ["O", 0.449, 0.9687, 0.9602], ["Si", 0.5487, 0.9014, 0.7917], ["O", 0.9931, 0.4803, 0.96], ["Al", 0.7651, 0.7778, 0.775], ["O", 0.8943, 0.6154, 0.6954], ["O", 0.171, 0.8472, 0.9588], ["Si", 0.9735, 0.5119, 0.8287], ["O", 0.8112, 0.1741, 0.8613], ["O", 0.1428, 0.6186, 0.8333], ["O", 0.4591, 0.9634, 0.6562], ["O", 0.6506, 0.0375, 0.9175], ["O", 0.3026, 0.6605, 0.9584], ["Al", 0.7132, 0.6787, 0.9386], ["O", 0.934, 0.1348, 0.807], ["O", 0.1398, 0.811, 0.6561], ["O", 0.1684, 0.7324, 0.7566], ["O", 0.018, 0.9862, 0.9594], ["Al", 0.7768, 0.6456, 0.7201], ["O", 0.6981, 0.3848, 0.6563], ["N", 0.353, 0.0164, 0.9115], ["O", 0.7019, 0.614, 0.7985], ["Al", 0.1679, 0.1409, 0.9475], ["O", 0.9122, 0.0501, 0.7062], ["Si", 0.8459, 0.327, 0.9481], ["O", 0.8812, 0.1621, 0.6546], ["Si", 0.2069, 0.6091, 0.7611], ["O", 0.2716, 0.5798, 0.7929], ["Al", 0.193, 0.8742, 0.7353], ["O", 0.4384, 0.2009, 0.8015], ["Al", 0.4751, 0.9503, 0.9085], ["Al", 0.4024, 0.0587, 0.6801], ["Al", 0.8124, 0.1771, 0.8229], ["Al", 0.8888, 0.6019, 0.8886], ["O", 0.8936, 0.8581, 0.8077], ["Al", 0.8489, 0.6972, 0.8245], ["Al", 0.1783, 0.1605, 0.6688], ["O", 0.5236, 0.2212, 0.6962], ["O", 0.8356, 0.6981, 0.6487], ["Si", 0.4977, 0.9737, 0.7348], ["N", 0.6672, 0.8334, 0.9542], ["O", 0.1789, 0.1633, 0.7076], ["O", 0.7047, 0.8607, 0.6517], ["O", 0.8857, 0.9312, 0.7523], ["N", 0.1891, 0.1222, 0.814], ["N", 0.8647, 0.7176, 0.8632], ["N", 0.1963, 0.1593, 0.9078], ["Al", 0.0412, 0.0057, 0.7277], ["O", 0.0216, 0.6904, 0.9187], ["O", 0.9649, 0.0037, 0.8622], ["Al", 0.5155, 0.733, 0.7282], ["O", 0.065, 0.8731, 0.7103], ["Si", 0.5033, 0.7693, 0.8742], ["O", 0.8699, 0.827, 0.9144], ["O", 0.3081, 0.6452, 0.6535], ["N", 0.3182, 0.1341, 0.9621], ["O", 0.1597, 0.5569, 0.9053], ["Al", 0.0301, 0.3245, 0.6681], ["Al", 0.8564, 0.4616, 0.6783], ["N", 0.6176, 0.9315, 0.7255], ["N", 0.4385, 0.8143, 0.8195], ["Si", 0.3263, 0.9988, 0.9487], ["Si", 0.787, 0.5397, 0.7807], ["O", 0.6194, 0.4547, 0.7137], ["N", 0.0541, 0.4505, 0.7592], ["O", 0.4776, 0.3045, 0.9152], ["O", 0.3367, 0.6442, 0.7395], ["N", 0.8484, 0.1864, 0.9615], ["O", 0.7307, 0.5512, 0.9138], ["O", 0.5579, 0.1368, 0.7467], ["O", 0.4101, 0.3349, 0.7555], ["O", 0.9369, 0.3547, 0.8139], ["Si", 0.9515, 0.3502, 0.7313], ["Al", 0.2638, 0.1847, 0.7749], ["Si", 0.4749, 0.9656, 0.8363], ["Al", 0.7744, 0.0246, 0.9399], ["N", 0.9112, 0.483, 0.8631], ["Al", 0.0147, 0.2867, 0.7806], ["O", 0.1447, 0.2519, 0.7618], ["O", 0.9766, 0.4471, 0.6549], ["N", 0.3545, 0.6173, 0.8591], ["Al", 0.8013, 0.0189, 0.7363], ["N", 0.0621, 0.352, 0.7064], ["N", 0.6037, 0.6418, 0.7426], ["O", 0.4733, 0.7049, 0.6902]]}, "structure_after_r2scan": {"lattice_angstrom": [[9.567, 5.524, 0.0], [-9.567, 5.524, 0.0], [0.0, 0.0, 45.689]], "sites_fractional": [["Ga", 0.002, 0.4974, 0.6143], ["Ga", 0.1596, 0.8269, 0.6167], ["Ga", 0.0036, 0.9948, 0.6151], ["Ga", 0.1768, 0.3339, 0.6146], ["Ga", 0.3291, 0.6625, 0.6134], ["Ga", 0.334, 0.161, 0.6138], ["Ga", 0.5036, 0.5012, 0.6152], ["Ga", 0.6719, 0.8393, 0.6111], ["Ga", 0.4963, 0.9942, 0.6155], ["Ga", 0.6743, 0.3392, 0.6153], ["Ga", 0.8363, 0.6704, 0.6102], ["Ga", 0.8408, 0.1656, 0.6143], ["N", 0.1645, 0.6644, 0.6002], ["N", 0.3315, 0.9943, 0.6009], ["N", 0.1709, 0.1651, 0.6], ["N", 0.3387, 0.5013, 0.5997], ["N", 0.4989, 0.832, 0.6004], ["N", 0.5028, 0.3315, 0.6017], ["N", 0.6647, 0.6668, 0.5987], ["N", 0.84, 0.0026, 0.5987], ["N", 0.6682, 0.1657, 0.6032], ["N", 0.8373, 0.5002, 0.5998], ["N", 0.0042, 0.8343, 0.5981], ["N", 0.006, 0.3333, 0.6002], ["Ga", 0.1658, 0.6669, 0.5576], ["Ga", 0.3322, 0.9985, 0.558], ["Ga", 0.1668, 0.1663, 0.5576], ["Ga", 0.3341, 0.5, 0.5574], ["Ga", 0.4994, 0.8331, 0.5574], ["Ga", 0.5002, 0.3333, 0.558], ["Ga", 0.6656, 0.6662, 0.5567], ["Ga", 0.8354, 0.0009, 0.5568], ["Ga", 0.6669, 0.1664, 0.5584], ["Ga", 0.8344, 0.4999, 0.5571], ["Ga", 0.0018, 0.8347, 0.5567], ["Ga", 0.0014, 0.3336, 0.5576], ["N", 0.0, 0.5, 0.5432], ["N", 0.1667, 0.8333, 0.5432], ["N", 0.0, 0.0, 0.5432], ["N", 0.1667, 0.3333, 0.5432], ["N", 0.3333, 0.6667, 0.5432], ["N", 0.3333, 0.1667, 0.5432], ["N", 0.5, 0.5, 0.5432], ["N", 0.6667, 0.8333, 0.5432], ["N", 0.5, 0.0, 0.5432], ["N", 0.6667, 0.3333, 0.5432], ["N", 0.8333, 0.6667, 0.5432], ["N", 0.8333, 0.1667, 0.5432], ["Ga", 0.0, 0.5, 0.5004], ["Ga", 0.1667, 0.8333, 0.5004], ["Ga", 0.0, 0.0, 0.5004], ["Ga", 0.1667, 0.3333, 0.5004], ["Ga", 0.3333, 0.6667, 0.5004], ["Ga", 0.3333, 0.1667, 0.5004], ["Ga", 0.5, 0.5, 0.5004], ["Ga", 0.6667, 0.8333, 0.5004], ["Ga", 0.5, 0.0, 0.5004], ["Ga", 0.6667, 0.3333, 0.5004], ["Ga", 0.8333, 0.6667, 0.5004], ["Ga", 0.8333, 0.1667, 0.5004], ["N", 0.1667, 0.6667, 0.4864], ["N", 0.3333, 1.0, 0.4864], ["N", 0.1667, 0.1667, 0.4864], ["N", 0.3333, 0.5, 0.4864], ["N", 0.5, 0.8333, 0.4864], ["N", 0.5, 0.3333, 0.4864], ["N", 0.6667, 0.6667, 0.4864], ["N", 0.8333, 1.0, 0.4864], ["N", 0.6667, 0.1667, 0.4864], ["N", 0.8333, 0.5, 0.4864], ["N", 0.0, 0.8333, 0.4864], ["N", 1.0, 0.3333, 0.4864], ["Ga", 0.1667, 0.6667, 0.4436], ["Ga", 0.3333, 1.0, 0.4436], ["Ga", 0.1667, 0.1667, 0.4436], ["Ga", 0.3333, 0.5, 0.4436], ["Ga", 0.5, 0.8333, 0.4436], ["Ga", 0.5, 0.3333, 0.4436], ["Ga", 0.6667, 0.6667, 0.4436], ["Ga", 0.8333, 1.0, 0.4436], ["Ga", 0.6667, 0.1667, 0.4436], ["Ga", 0.8333, 0.5, 0.4436], ["Ga", 0.0, 0.8333, 0.4436], ["Ga", 1.0, 0.3333, 0.4436], ["N", 0.0, 0.5, 0.4296], ["N", 0.1667, 0.8333, 0.4296], ["N", 0.0, 0.0, 0.4296], ["N", 0.1667, 0.3333, 0.4296], ["N", 0.3333, 0.6667, 0.4296], ["N", 0.3333, 0.1667, 0.4296], ["N", 0.5, 0.5, 0.4296], ["N", 0.6667, 0.8333, 0.4296], ["N", 0.5, 0.0, 0.4296], ["N", 0.6667, 0.3333, 0.4296], ["N", 0.8333, 0.6667, 0.4296], ["N", 0.8333, 0.1667, 0.4296], ["Ga", 0.0, 0.5, 0.3867], ["Ga", 0.1667, 0.8333, 0.3867], ["Ga", 0.0, 0.0, 0.3867], ["Ga", 0.1667, 0.3333, 0.3867], ["Ga", 0.3333, 0.6667, 0.3867], ["Ga", 0.3333, 0.1667, 0.3867], ["Ga", 0.5, 0.5, 0.3867], ["Ga", 0.6667, 0.8333, 0.3867], ["Ga", 0.5, 0.0, 0.3867], ["Ga", 0.6667, 0.3333, 0.3867], ["Ga", 0.8333, 0.6667, 0.3867], ["Ga", 0.8333, 0.1667, 0.3867], ["N", 0.1667, 0.6667, 0.3727], ["N", 0.3333, 1.0, 0.3727], ["N", 0.1667, 0.1667, 0.3727], ["N", 0.3333, 0.5, 0.3727], ["N", 0.5, 0.8333, 0.3727], ["N", 0.5, 0.3333, 0.3727], ["N", 0.6667, 0.6667, 0.3727], ["N", 0.8333, 1.0, 0.3727], ["N", 0.6667, 0.1667, 0.3727], ["N", 0.8333, 0.5, 0.3727], ["N", 0.0, 0.8333, 0.3727], ["N", 1.0, 0.3333, 0.3727], ["H", 0.3333, 1.0, 0.3504], ["H", 0.1667, 0.1667, 0.3504], ["H", 0.3333, 0.5, 0.3504], ["H", 0.5, 0.8333, 0.3504], ["H", 0.6667, 0.6667, 0.3504], ["H", 0.6667, 0.1667, 0.3504], ["H", 0.8333, 0.5, 0.3504], ["H", 0.0, 0.8333, 0.3504], ["H", 1.0, 0.3333, 0.3504], ["Ga", 0.9985, 0.4979, 0.0017], ["Ga", 0.1666, 0.8376, 0.002], ["Ga", 0.9986, 0.9971, 0.0008], ["Ga", 0.1735, 0.3348, 0.9987], ["Ga", 0.3254, 0.6668, 0.9995], ["Ga", 0.3328, 0.1667, 0.0016], ["Ga", 0.503, 0.5113, 0.9959], ["Ga", 0.6676, 0.8339, 0.9964], ["Ga", 0.4965, 0.9974, 0.0002], ["Ga", 0.664, 0.3332, 0.0009], ["Ga", 0.8329, 0.668, 0.0022], ["Ga", 0.836, 0.1689, 0.0012], ["N", 0.1621, 0.668, 0.014], ["N", 0.3334, 0.9993, 0.0159], ["N", 0.1637, 0.1663, 0.0147], ["N", 0.3346, 0.504, 0.0129], ["N", 0.4984, 0.831, 0.0128], ["N", 0.5002, 0.3409, 0.0126], ["N", 0.6663, 0.6695, 0.0139], ["N", 0.8321, 0.9982, 0.0135], ["N", 0.663, 0.1654, 0.0143], ["N", 0.8328, 0.4997, 0.0145], ["N", 0.0007, 0.8339, 0.0153], ["N", 0.0074, 0.3364, 0.0143], ["Ga", 0.1666, 0.667, 0.0571], ["Ga", 0.3339, 0.0001, 0.0577], ["Ga", 0.1658, 0.1668, 0.0569], ["Ga", 0.3339, 0.5002, 0.0559], ["Ga", 0.5005, 0.833, 0.0559], ["Ga", 0.5003, 0.3356, 0.056], ["Ga", 0.6654, 0.667, 0.0563], ["Ga", 0.8325, 0.9987, 0.0563], ["Ga", 0.6656, 0.166, 0.0568], ["Ga", 0.8333, 0.5, 0.0572], ["Ga", 0.0003, 0.8339, 0.0576], ["Ga", 0.0019, 0.3335, 0.0569], ["N", 0.0, 0.5, 0.0709], ["N", 0.1667, 0.8333, 0.0709], ["N", 0.0, 0.0, 0.0709], ["N", 0.1667, 0.3333, 0.0709], ["N", 0.3333, 0.6667, 0.0709], ["N", 0.3333, 0.1667, 0.0709], ["N", 0.5, 0.5, 0.0709], ["N", 0.6667, 0.8333, 0.0709], ["N", 0.5, 0.0, 0.0709], ["N", 0.6667, 0.3333, 0.0709], ["N", 0.8333, 0.6667, 0.0709], ["N", 0.8333, 0.1667, 0.0709], ["Ga", 0.0, 0.5, 0.1137], ["Ga", 0.1667, 0.8333, 0.1137], ["Ga", 0.0, 0.0, 0.1137], ["Ga", 0.1667, 0.3333, 0.1137], ["Ga", 0.3333, 0.6667, 0.1137], ["Ga", 0.3333, 0.1667, 0.1137], ["Ga", 0.5, 0.5, 0.1137], ["Ga", 0.6667, 0.8333, 0.1137], ["Ga", 0.5, 0.0, 0.1137], ["Ga", 0.6667, 0.3333, 0.1137], ["Ga", 0.8333, 0.6667, 0.1137], ["Ga", 0.8333, 0.1667, 0.1137], ["N", 0.1667, 0.6667, 0.1277], ["N", 0.3333, 1.0, 0.1277], ["N", 0.1667, 0.1667, 0.1277], ["N", 0.3333, 0.5, 0.1277], ["N", 0.5, 0.8333, 0.1277], ["N", 0.5, 0.3333, 0.1277], ["N", 0.6667, 0.6667, 0.1277], ["N", 0.8333, 1.0, 0.1277], ["N", 0.6667, 0.1667, 0.1277], ["N", 0.8333, 0.5, 0.1277], ["N", 0.0, 0.8333, 0.1277], ["N", 1.0, 0.3333, 0.1277], ["Ga", 0.1667, 0.6667, 0.1705], ["Ga", 0.3333, 1.0, 0.1705], ["Ga", 0.1667, 0.1667, 0.1705], ["Ga", 0.3333, 0.5, 0.1705], ["Ga", 0.5, 0.8333, 0.1705], ["Ga", 0.5, 0.3333, 0.1705], ["Ga", 0.6667, 0.6667, 0.1705], ["Ga", 0.8333, 1.0, 0.1705], ["Ga", 0.6667, 0.1667, 0.1705], ["Ga", 0.8333, 0.5, 0.1705], ["Ga", 0.0, 0.8333, 0.1705], ["Ga", 1.0, 0.3333, 0.1705], ["N", 0.0, 0.5, 0.1845], ["N", 0.1667, 0.8333, 0.1845], ["N", 0.0, 0.0, 0.1845], ["N", 0.1667, 0.3333, 0.1845], ["N", 0.3333, 0.6667, 0.1845], ["N", 0.3333, 0.1667, 0.1845], ["N", 0.5, 0.5, 0.1845], ["N", 0.6667, 0.8333, 0.1845], ["N", 0.5, 0.0, 0.1845], ["N", 0.6667, 0.3333, 0.1845], ["N", 0.8333, 0.6667, 0.1845], ["N", 0.8333, 0.1667, 0.1845], ["Ga", 0.0, 0.5, 0.2274], ["Ga", 0.1667, 0.8333, 0.2274], ["Ga", 0.0, 0.0, 0.2274], ["Ga", 0.1667, 0.3333, 0.2274], ["Ga", 0.3333, 0.6667, 0.2274], ["Ga", 0.3333, 0.1667, 0.2274], ["Ga", 0.5, 0.5, 0.2274], ["Ga", 0.6667, 0.8333, 0.2274], ["Ga", 0.5, 0.0, 0.2274], ["Ga", 0.6667, 0.3333, 0.2274], ["Ga", 0.8333, 0.6667, 0.2274], ["Ga", 0.8333, 0.1667, 0.2274], ["N", 0.1667, 0.6667, 0.2414], ["N", 0.3333, 1.0, 0.2414], ["N", 0.1667, 0.1667, 0.2414], ["N", 0.3333, 0.5, 0.2414], ["N", 0.5, 0.8333, 0.2414], ["N", 0.5, 0.3333, 0.2414], ["N", 0.6667, 0.6667, 0.2414], ["N", 0.8333, 1.0, 0.2414], ["N", 0.6667, 0.1667, 0.2414], ["N", 0.8333, 0.5, 0.2414], ["N", 0.0, 0.8333, 0.2414], ["N", 1.0, 0.3333, 0.2414], ["H", 0.3333, 1.0, 0.2637], ["H", 0.1667, 0.1667, 0.2637], ["H", 0.3333, 0.5, 0.2637], ["H", 0.5, 0.8333, 0.2637], ["H", 0.6667, 0.6667, 0.2637], ["H", 0.6667, 0.1667, 0.2637], ["H", 0.8333, 0.5, 0.2637], ["H", 0.0, 0.8333, 0.2637], ["H", 1.0, 0.3333, 0.2637], ["Al", 0.9894, 0.8176, 0.94], ["Al", 0.5498, 0.3767, 0.676], ["O", 0.4431, 0.7679, 0.9095], ["O", 0.778, 0.7714, 0.6962], ["O", 0.842, 0.6622, 0.7548], ["Si", 0.3388, 0.1602, 0.8973], ["Al", 0.9037, 0.342, 0.8809], ["Al", 0.1199, 0.6242, 0.936], ["O", 0.4352, 0.902, 0.767], ["Al", 0.3856, 0.7996, 0.6781], ["Al", 0.5746, 0.2062, 0.7844], ["N", 0.803, 0.3391, 0.913], ["Al", 0.993, 0.0274, 0.8205], ["Al", 0.9796, 0.7947, 0.6747], ["N", 0.6912, 0.3754, 0.7676], ["O", 0.3694, 0.1947, 0.8625], ["N", 0.5131, 0.552, 0.9535], ["O", 0.8621, 0.1968, 0.751], ["O", 0.8122, 0.3522, 0.7121], ["Si", 0.3192, 0.1257, 0.8291], ["N", 0.3522, 0.9187, 0.7096], ["O", 0.3598, 0.4392, 0.7101], ["Al", 0.6589, 0.3765, 0.9222], ["Al", 0.1834, 0.3134, 0.7242], ["Al", 0.3585, 0.5232, 0.6736], ["O", 0.3286, 0.15, 0.6567], ["O", 0.6548, 0.8627, 0.7832], ["N", 0.5188, 0.5162, 0.6578], ["Al", 0.4675, 0.6996, 0.9433], ["N", 0.6092, 0.0766, 0.81], ["Si", 0.2315, 0.4968, 0.8859], ["Al", 0.0408, 0.153, 0.8878], ["N", 0.6757, 0.8366, 0.8754], ["Si", 0.8339, 0.8411, 0.8781], ["Si", 0.2907, 0.6513, 0.8248], ["N", 0.0132, 0.9932, 0.6564], ["O", 0.8805, 0.084, 0.9074], ["O", 0.8452, 0.7007, 0.9627], ["O", 0.0829, 0.3359, 0.8781], ["Al", 0.3768, 0.3945, 0.9332], ["O", 0.2172, 0.3169, 0.9588], ["Al", 0.8562, 0.997, 0.6702], ["N", 0.5143, 0.9411, 0.8693], ["O", 0.1846, 0.022, 0.7532], ["N", 0.9012, 0.5865, 0.807], ["N", 0.1953, 0.3368, 0.6563], ["Al", 0.7168, 0.0242, 0.8832], ["Al", 0.6789, 0.6988, 0.665], ["O", 0.3396, 0.4741, 0.9052], ["O", 0.3318, 0.9853, 0.8348], ["Si", 0.4855, 0.4704, 0.7357], ["O", 0.6997, 0.346, 0.9605], ["Al", 0.6399, 0.3055, 0.7292], ["O", 0.4441, 0.9704, 0.9605], ["Si", 0.5412, 0.9024, 0.7916], ["O", 0.9869, 0.4819, 0.9597], ["Al", 0.7574, 0.7774, 0.7751], ["O", 0.8865, 0.6146, 0.6952], ["O", 0.166, 0.8472, 0.9588], ["Si", 0.966, 0.5131, 0.8286], ["O", 0.803, 0.1755, 0.8611], ["O", 0.1356, 0.6188, 0.833], ["O", 0.4534, 0.9617, 0.6561], ["O", 0.6424, 0.0373, 0.9172], ["O", 0.2968, 0.6612, 0.9584], ["Al", 0.7085, 0.6806, 0.9381], ["O", 0.9242, 0.1343, 0.8068], ["O", 0.128, 0.8032, 0.6557], ["O", 0.1606, 0.7305, 0.7561], ["O", 0.0141, 0.9869, 0.9594], ["Al", 0.7685, 0.6447, 0.7203], ["O", 0.6947, 0.386, 0.6561], ["N", 0.3461, 0.0167, 0.9116], ["O", 0.6948, 0.6142, 0.7983], ["Al", 0.1624, 0.1418, 0.9472], ["O", 0.9043, 0.0481, 0.7061], ["Si", 0.839, 0.3282, 0.9478], ["O", 0.8768, 0.1606, 0.6544], ["Si", 0.1987, 0.6072, 0.7609], ["O", 0.2655, 0.5803, 0.7926], ["Al", 0.1845, 0.8724, 0.7353], ["O", 0.4286, 0.1995, 0.8013], ["Al", 0.4674, 0.95, 0.908], ["Al", 0.3981, 0.0578, 0.6802], ["Al", 0.8044, 0.1786, 0.8227], ["Al", 0.8833, 0.6047, 0.888], ["O", 0.8852, 0.8585, 0.8076], ["Al", 0.8421, 0.6977, 0.8243], ["Al", 0.1713, 0.1573, 0.669], ["O", 0.5186, 0.2209, 0.6957], ["O", 0.8278, 0.6983, 0.6487], ["Si", 0.491, 0.9731, 0.7347], ["N", 0.6614, 0.8344, 0.954], ["O", 0.1712, 0.1616, 0.7075], ["O", 0.6983, 0.8603, 0.6515], ["O", 0.8771, 0.9292, 0.7521], ["N", 0.18, 0.1224, 0.8141], ["N", 0.8595, 0.7203, 0.863], ["N", 0.189, 0.1591, 0.9076], ["Al", 0.0337, 0.0042, 0.7279], ["O", 0.016, 0.6926, 0.9183], ["O", 0.9571, 0.005, 0.862], ["Al", 0.5076, 0.7314, 0.7285], ["O", 0.0583, 0.873, 0.7101], ["Si", 0.4963, 0.7701, 0.8737], ["O", 0.8631, 0.8281, 0.9143], ["O", 0.304, 0.6448, 0.6536], ["N", 0.3127, 0.1347, 0.9619], ["O", 0.1524, 0.5572, 0.9053], ["Al", 0.0247, 0.3227, 0.6683], ["Al", 0.8528, 0.4615, 0.6785], ["N", 0.61, 0.9301, 0.7251], ["N", 0.4307, 0.8148, 0.8194], ["Si", 0.3213, 0.9993, 0.9487], ["Si", 0.7798, 0.5395, 0.7807], ["O", 0.6128, 0.4539, 0.7136], ["N", 0.0463, 0.4487, 0.7592], ["O", 0.4709, 0.3056, 0.915], ["O", 0.3282, 0.642, 0.7389], ["N", 0.842, 0.1876, 0.9612], ["O", 0.7246, 0.5525, 0.9135], ["O", 0.5497, 0.1359, 0.7465], ["O", 0.4003, 0.3325, 0.7552], ["O", 0.9295, 0.3555, 0.814], ["Si", 0.9453, 0.3497, 0.7313], ["Al", 0.2546, 0.1821, 0.7751], ["Si", 0.4662, 0.9661, 0.836], ["Al", 0.7668, 0.0256, 0.9394], ["N", 0.903, 0.4839, 0.863], ["Al", 0.0064, 0.2855, 0.7805], ["O", 0.135, 0.2482, 0.7617], ["O", 0.9717, 0.4457, 0.6548], ["N", 0.3469, 0.618, 0.859], ["Al", 0.7933, 0.0175, 0.7363], ["N", 0.0566, 0.3517, 0.7064], ["N", 0.5961, 0.6401, 0.7426], ["O", 0.4697, 0.7033, 0.6902]]}, "definitions": "The barrier for holes is the channel's valence edge less the insulator's, and that for electrons is the insulator's conduction edge less the channel's. By our own rule, the glass's valence edge passes over one filled level for every 20 anions, which in oxides usually puts it 0.2 to 0.7 eV under the highest, and with nitrogen can put it further. Its conduction edge passes over up to as many empty levels that are spread over fewer than ten atoms.", "run_times": ["r²SCAN and HSE06 on the channel's crystal (4 atoms): 11 s on 16 vCPUs (Intel Xeon).", "melt, quench and vibrations of the glass with PET-MAD, 6 runs (129 atoms): 1,195 to 3,846 s each on 4 vCPUs (AMD EPYC, Intel Xeon).", "r²SCAN relaxation of the glass in the DFT code, 6 runs (129 atoms): 140 to 285 s each on 16 vCPUs (AMD EPYC, Intel Xeon).", "levels of the glass in the DFT code, once with HSE06 and twice with dielectric-dependent PBE0, 6 runs (129 atoms): 256 to 453 s each on 16 vCPUs (AMD EPYC, Intel Xeon).", "melt and quench of the insulator on the channel with PET-MAD, 10 runs (305 atoms): 853 to 3,348 s each on 16 vCPUs (AMD EPYC, Intel Xeon).", "r²SCAN relaxation of the stack in the DFT code, 10 runs (395 atoms): 332 to 582 s each on 16 vCPUs (AMD EPYC, Intel Xeon)."]}